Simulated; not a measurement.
{"formula": "TaVMo6", "space_group": "P4/mmm", "property": "orbital make-up of the electronic states", "method": {"name": "r²SCAN, with Löwdin's projections of the states", "program": "our DFT code", "known_error": "In our tests on 61 crystals, our DFT code and VASP agreed within 0.05 eV on a centre and 1 point on a share nine times in ten, but another choice of orbitals often changes a share by 10 to 60% of itself, and typically moves a centre by 0.1 eV, or by 0.3 for an early metal's d and 0.7 for a metal's p."}, "notes": ["Our DFT code projects the states on free atoms' orbitals, made orthogonal by Löwdin's method, and our own script averages over energy, so counts and shares are approximate.", "A shell's centre is the mean energy of the middle 80% of its filled states, over all its element's atoms, and its marks are the means around their 10% and 90% points. Its count includes its share of the bonds, so a formally empty shell has one too.", "Energies are from the Fermi level, and states are counted down to −17 eV. A shell may have gaps between its marks, so its centre is a mean and needn't be a level. Weight in a distant band can pull a mark far out, and the centre too.", "Densities of states are of both spins, and are converged to about 5%, except beside narrow peaks and in dips. Those at the Fermi level are averaged over about 0.1 eV, so beside a steep edge they take in its tail.", "The rest of the states lies in shells that aren't named, such as most elements' outer s, or in no orbital, as between the atoms. Most metals' empty p shells aren't projected on, so their neighbours' counts and shares take in part of that weight.", "These states are calculated without spin–orbit coupling, which would split Ta 5d."], "values": {"filled_shells": {"Ta 5d": {"electrons_per_atom": 3.9, "centre_eV": -2.51, "lower_mark_eV": -4.4, "upper_mark_eV": -0.8}, "V 3d": {"electrons_per_atom": 3.8, "centre_eV": -1.75, "lower_mark_eV": -3.8, "upper_mark_eV": -0.6}, "Mo 4d": {"electrons_per_atom": 5.2, "centre_eV": -2.57, "lower_mark_eV": -4.4, "upper_mark_eV": -0.9}}, "states_at_the_fermi_level_per_eV_per_atom": 0.48, "mean_states_per_eV_per_atom_in_ranges_from_the_fermi_level": {"−1.5 to 0 eV": 1.05, "−0.3 to 0 eV": 0.49, "0 to 0.3 eV": 0.46, "0 to 1.5 eV": 0.72}, "shares_at_the_fermi_level_percent": {"Mo 4d": 64, "V 3d": 12, "Ta 5d": 7, "the rest": 18}, "states_at_the_fermi_level_per_eV_per_atom_of_its_element": {"Ta 5d": 0.25, "V 3d": 0.44, "Mo 4d": 0.41}}, "structure": {"cell": {"a": 4.447, "c": 6.303}, "sites": [["Ta", "1a", 0, 0, 0], ["V", "1d", 0.5, 0.5, 0.5], ["Mo", "1b", 0, 0, 0.5], ["Mo", "1c", 0.5, 0.5, 0], ["Mo", "4i", 0, 0.5, 0.255]], "relaxed_in": "r²SCAN", "starting_structure": "a calculated one from the Open Quantum Materials Database"}, "ground_state": {"method": "r²SCAN", "program": "our DFT code", "energy_above_hull_meV_per_atom": 23, "magnetic_order": "none"}, "notes_on_the_results": {"notes": ["Within 1.5 eV of the Fermi level the density of states, per eV and atom and averaged over about 0.1 eV, is highest (1.71) at −1.30 eV. It stays above half of that from −2.98 to −0.63 eV, which reaches beyond those 1.5 eV. Within 1.5 eV of the Fermi level it is lowest (0.44) at +0.20 eV."]}, "run_times": {"this_property": ["Our DFT code, r²SCAN single point with density of states (8 atoms, 384 k-points, 2,475-point k-mesh for the density of states): 21 s on 16 vCPUs (Intel Xeon)."]}}